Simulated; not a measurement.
{"material": "amorphous SiO₂/largely crystalline HfO₂ with an oxide layer of 50% Mg and 50% Th", "family": "dipole layers between amorphous silica and largely crystalline hafnia", "design": {"dopant": "Th", "codopant": "Mg", "share": 50}, "added_cations_1e14_per_cm2": {"Mg": 3.63, "Th": 3.63}, "method": "Learned potentials made this structure. NEP89 quenched the two films, and PET-MAD relaxed them, and then, with every mass set to 25 u, melted the middle of the stack at 5000 K, held it at 3200 K for 4.5 ps, cooled it to 1400 K in 9 ps and then to 100 K, and relaxed it. r²SCAN at 500 eV (PAW, Γ point, dipole correction) then relaxed it for up to 12 steps, towards 0.12 eV/Å. Atoms tagged 0 stayed where the potentials put them, and those tagged 2 moved as one body. The undoped stacks' and crystalline oxides' values were calculated beforehand in the DFT code, with the same PAW files. A threshold shift is the vacuum step of a blank, which is the same stack with a layer of HfO₂, less this stack's.", "check_against_measurements": "This method missed its check: for six elements, differences between mean shifts were 0.32 V off, where 0.25 was allowed and predicting no change gives 0.44. That supports a large change's direction, and not its size. The other quantities are unchecked. No measured shift was compared for Th.", "limits": "There is no silicon channel, gate metal or fixed charge, and the layer was put at the interface by hand. The potentials have no explicit long-range electrostatics. PET-MAD's energies favour large dipoles more than r²SCAN's do, so it probably exaggerates differences between layers. The slab's free faces can set its gap. The melt's height is fixed by an assumed volume for each oxide, which the added thickness mostly repeats.", "note": "This is one small glass. Its step scatters from glass to glass by 0.6 to 1.2 V, depending on the layer, so only the mean of many is a prediction. A state's shares are as the DFT code divides it among the atoms, and another division would give other shares.", "zero_of_the_shifts": "The blank only adds HfO₂ to HfO₂, which should shift nothing, yet its vacuum step lies 0.26 ± 0.05 V from that of the stack with no layer, for an unknown cause. So the zero of these shifts is unsure by about that much, and those from the blank were mostly more negative than the measured ones.", "threshold_shift_of_all_cells_V": {"mean": -0.279, "standard_error": 0.066, "cells": 128, "mean_from_the_stack_with_no_layer": -0.014}, "r2SCAN": {"vacuum_step_hafnia_less_silica_eV": -2.804, "slab_gap_eV": 3.007, "highest_filled_state_shares": {"O": 0.94, "Si": 0.03, "Hf": 0.0, "Th": 0.03, "Mg": 0.0}, "lowest_empty_state_shares": {"O": 0.4, "Si": 0.0, "Hf": 0.59, "Th": 0.0, "Mg": 0.0}, "threshold_shift_V": 1.452, "largest_force_left_eV_per_angstrom": 0.104, "dopants": {"Mg": {"effective_coordination_number": 4.02, "oxygen_bond_angstrom": 2.004, "share_of_its_oxygens_on_Si": 0.44, "share_of_its_oxygens_on_Hf": 0.62}, "Th": {"effective_coordination_number": 4.48, "oxygen_bond_angstrom": 2.268, "share_of_its_oxygens_on_Si": 0.53, "share_of_its_oxygens_on_Hf": 0.42}}, "Si_O_Si_bridges": 39, "oxygens_on_one_Si": 18, "O_O_bonds": 0}, "structure_from_the_learned_potentials": {"cell_angstrom": [10.5, 10.5, 29.0], "elements": "O O O O Si O O Si O Si O Si O O O O O Si Si O O Si Si Si O Si O O O Si O O O Si Si O O O Si O Si O O Si O Si O O Si O O O O O Si O O O O O O Si O Si Si O O O Si O O Si O O Hf O O O O O Hf O Hf Hf O O O Hf Hf O Hf Hf O O Hf Hf O O O O O O O O O Hf O O Hf Hf O O O O O O O Hf O O O Hf Hf Hf O Hf Hf O O O Hf O O O Hf O O O Hf O Hf O Hf O Th O O O O Mg Mg Th Mg O Mg O O Th Th O O O O O", "tags": "11101010110011101010101001111111010100000111000000000001100111001111000111221212221211212222211111112212122121221211212111211122221221122111212211111111111111111111", "positions_angstrom": [[10.023, 9.647, 17.673], [7.862, 8.121, 9.963], [9.519, 3.952, 10.999], [5.884, 2.443, 5.62], [0.361, 3.039, 11.083], [0.564, 1.267, 5.535], [6.937, 4.105, 10.755], [8.22, 1.629, 8.42], [1.322, 6.654, 9.584], [4.236, 6.818, 11.856], [4.979, 0.571, 7.385], [3.121, 4.092, 7.803], [7.209, 8.577, 12.466], [0.616, 9.151, 10.034], [7.807, 8.195, 16.671], [8.508, 2.124, 5.38], [9.743, 7.812, 11.827], [9.2, 8.319, 5.997], [1.56, 8.204, 9.133], [8.0, 7.351, 5.391], [5.516, 0.69, 10.117], [5.835, 0.018, 8.638], [8.158, 7.657, 11.54], [1.862, 1.843, 8.897], [3.276, 1.653, 5.751], [4.438, 7.938, 9.098], [8.301, 1.763, 9.999], [3.296, 4.991, 9.143], [7.985, 6.054, 11.774], [6.415, 8.989, 16.544], [1.466, 4.156, 10.707], [1.229, 9.063, 12.738], [7.012, 6.582, 7.668], [2.195, 5.457, 10.237], [3.934, 6.487, 6.29], [3.07, 8.682, 9.519], [9.583, 1.3, 7.617], [5.411, 6.386, 5.595], [4.66, 1.943, 6.57], [0.157, 7.94, 5.348], [6.974, 6.236, 6.067], [9.584, 10.395, 11.82], [3.228, 1.86, 9.741], [8.302, 4.921, 10.582], [1.915, 0.639, 7.805], [9.534, 1.0, 6.013], [1.792, 3.168, 7.935], [2.84, 7.321, 5.43], [8.152, 7.243, 8.628], [7.395, 0.229, 8.232], [2.162, 9.77, 5.544], [4.149, 7.168, 7.731], [7.429, 4.682, 5.748], [3.195, 5.057, 6.515], [1.643, 8.293, 5.927], [5.311, 1.344, 14.223], [4.916, 7.126, 10.414], [9.048, 9.944, 5.746], [7.467, 2.858, 7.662], [8.728, 5.828, 9.291], [3.506, 0.484, 11.961], [9.012, 3.197, 16.518], [4.41, 3.12, 7.659], [1.981, 0.748, 6.16], [4.236, 1.469, 10.93], [0.602, 1.905, 9.906], [5.614, 8.954, 8.747], [4.892, 2.654, 11.795], [7.337, 3.072, 6.054], [9.196, 7.953, 7.6], [1.437, 8.235, 7.524], [0.097, 9.178, 11.591], [9.621, 6.687, 18.496], [9.879, 2.095, 17.313], [2.273, 0.6, 23.224], [0.52, 6.999, 23.648], [7.7, 2.611, 15.842], [2.276, 9.847, 21.64], [7.425, 8.442, 20.0], [5.774, 9.854, 21.637], [9.272, 0.601, 23.222], [5.773, 7.327, 21.837], [8.996, 9.592, 19.485], [5.773, 0.604, 23.221], [3.15, 6.593, 15.416], [1.805, 1.084, 18.627], [5.773, 2.077, 21.831], [0.638, 0.676, 17.021], [7.524, 8.441, 22.12], [7.524, 4.559, 23.593], [5.773, 5.854, 23.225], [0.525, 3.186, 22.122], [4.024, 4.558, 23.597], [0.479, 4.181, 19.75], [2.234, 7.966, 14.037], [2.579, 9.797, 19.525], [2.401, 3.505, 14.534], [7.922, 0.607, 19.496], [7.39, 6.025, 14.519], [5.155, 3.925, 15.341], [0.523, 4.556, 23.594], [9.274, 7.322, 21.828], [0.6, 8.879, 19.913], [7.526, 7.001, 23.647], [2.786, 3.961, 17.663], [7.524, 3.191, 22.12], [2.273, 7.32, 21.834], [5.529, 8.542, 15.277], [4.022, 8.439, 22.124], [9.085, 4.955, 19.465], [7.524, 9.809, 23.595], [0.522, 9.806, 23.591], [4.219, 0.537, 19.419], [2.273, 2.07, 21.833], [3.849, 8.023, 12.865], [4.005, 8.434, 20.073], [4.021, 6.999, 23.652], [5.681, 7.385, 19.434], [9.274, 2.073, 21.833], [7.62, 3.475, 20.055], [3.921, 3.352, 20.019], [3.604, 2.098, 18.286], [4.023, 3.19, 22.122], [3.384, 4.595, 15.757], [4.462, 5.77, 19.32], [0.686, 7.801, 17.802], [2.273, 5.85, 23.226], [5.773, 4.605, 21.639], [4.022, 1.75, 23.648], [4.024, 9.808, 23.597], [5.838, 4.209, 19.461], [7.522, 1.751, 23.646], [9.271, 9.85, 21.637], [7.779, 2.313, 12.989], [5.872, 1.888, 16.021], [9.274, 4.599, 21.636], [0.523, 1.748, 23.652], [1.937, 6.523, 18.581], [2.392, 4.901, 19.459], [2.821, 9.447, 15.046], [9.273, 5.852, 23.22], [6.436, 0.083, 16.768], [0.524, 8.436, 22.119], [2.275, 4.598, 21.641], [3.09, 1.11, 14.034], [2.845, 6.038, 11.608], [7.044, 5.855, 19.264], [5.263, 5.986, 12.759], [0.412, 7.374, 15.846], [0.507, 2.956, 14.302], [3.82, 8.337, 16.404], [6.359, 3.996, 12.947], [6.08, 0.532, 19.976], [0.626, 2.419, 12.514], [6.176, 7.479, 13.804], [5.39, 8.343, 17.738], [8.615, 4.387, 17.579], [7.587, 0.664, 11.749], [8.827, 6.304, 15.982], [9.858, 4.061, 15.417], [2.327, 9.086, 17.668], [0.991, 1.175, 15.183], [3.77, 1.546, 16.414], [5.563, 2.79, 18.046]]}, "structure_after_r2SCAN": {"cell_angstrom": [10.5, 10.5, 29.0], "elements": "O O O O Si O O Si O Si O Si O O O O O Si Si O O Si Si Si O Si O O O Si O O O Si Si O O O Si O Si O O Si O Si O O Si O O O O O Si O O O O O O Si O Si Si O O O Si O O Si O O Hf O O O O O Hf O Hf Hf O O O Hf Hf O Hf Hf O O Hf Hf O O O O O O O O O Hf O O Hf Hf O O O O O O O Hf O O O Hf Hf Hf O Hf Hf O O O Hf O O O Hf O O O Hf O Hf O Hf O Th O O O O Mg Mg Th Mg O Mg O O Th Th O O O O O", "tags": "11101010110011101010101001111111010100000111000000000001100111001111000111221212221211212222211111112212122121221211212111211122221221122111212211111111111111111111", "positions_angstrom": [[10.433, 10.156, 17.496], [7.885, 8.114, 9.963], [9.559, 3.97, 10.948], [5.884, 2.443, 5.62], [0.405, 3.07, 11.075], [0.564, 1.267, 5.535], [6.954, 4.116, 10.636], [8.22, 1.629, 8.42], [1.304, 6.627, 9.566], [4.307, 6.834, 11.836], [4.979, 0.571, 7.385], [3.121, 4.092, 7.803], [7.251, 8.6, 12.411], [0.595, 9.124, 9.996], [8.224, 8.653, 16.386], [8.508, 2.124, 5.38], [9.759, 7.792, 11.85], [9.2, 8.319, 5.997], [1.565, 8.174, 9.123], [8.0, 7.351, 5.391], [5.559, 0.752, 10.1], [5.835, 0.018, 8.638], [8.181, 7.636, 11.524], [1.862, 1.843, 8.897], [3.276, 1.653, 5.751], [4.454, 7.907, 9.106], [8.334, 1.752, 9.996], [3.318, 4.991, 9.142], [8.002, 6.025, 11.733], [6.818, 9.426, 16.349], [1.519, 4.183, 10.733], [1.319, 9.015, 12.641], [7.012, 6.582, 7.668], [2.228, 5.482, 10.235], [3.934, 6.487, 6.29], [3.075, 8.612, 9.564], [9.583, 1.3, 7.617], [5.411, 6.386, 5.595], [4.66, 1.943, 6.57], [0.157, 7.94, 5.348], [6.974, 6.236, 6.067], [9.666, 10.384, 11.844], [3.231, 1.848, 9.74], [8.335, 4.908, 10.501], [1.915, 0.639, 7.805], [9.534, 1.0, 6.013], [1.792, 3.168, 7.935], [2.84, 7.321, 5.43], [8.152, 7.243, 8.628], [7.395, 0.229, 8.232], [2.162, 9.77, 5.544], [4.149, 7.168, 7.731], [7.429, 4.682, 5.748], [3.195, 5.057, 6.515], [1.643, 8.293, 5.927], [5.723, 1.752, 14.197], [5.0, 7.067, 10.383], [9.048, 9.944, 5.746], [7.467, 2.858, 7.662], [8.772, 5.836, 9.248], [3.646, 0.472, 11.975], [9.451, 3.62, 16.387], [4.41, 3.12, 7.659], [1.981, 0.748, 6.16], [4.272, 1.483, 10.894], [0.622, 1.915, 9.924], [5.604, 8.966, 8.792], [4.802, 2.708, 11.822], [7.337, 3.072, 6.054], [9.196, 7.953, 7.6], [1.437, 8.235, 7.524], [0.133, 9.144, 11.562], [10.066, 7.188, 18.253], [10.397, 2.573, 17.161], [2.754, 1.279, 23.058], [1.002, 7.678, 23.482], [8.121, 2.976, 15.8], [2.758, 10.526, 21.474], [7.887, 9.076, 19.82], [6.255, 10.533, 21.47], [9.753, 1.28, 23.056], [6.254, 8.006, 21.671], [9.459, 10.233, 19.32], [6.254, 1.283, 23.054], [3.613, 7.03, 15.374], [2.217, 1.656, 18.586], [6.254, 2.756, 21.664], [1.176, 1.13, 16.901], [8.005, 9.12, 21.954], [8.005, 5.238, 23.427], [6.254, 6.532, 23.059], [1.006, 3.866, 21.956], [4.506, 5.237, 23.43], [0.965, 4.767, 19.621], [2.462, 8.294, 14.027], [3.015, 10.351, 19.363], [2.784, 3.963, 14.372], [8.408, 1.252, 19.326], [7.535, 6.423, 14.541], [5.546, 4.266, 15.298], [1.004, 5.236, 23.427], [9.755, 8.001, 21.661], [1.05, 9.486, 19.78], [8.007, 7.68, 23.481], [3.225, 4.538, 17.516], [8.005, 3.87, 21.953], [2.754, 7.998, 21.668], [5.875, 9.087, 15.092], [4.503, 9.118, 21.958], [9.564, 5.493, 19.257], [8.005, 10.488, 23.429], [1.003, 10.485, 23.424], [4.648, 1.104, 19.295], [2.754, 2.749, 21.666], [4.07, 8.115, 12.797], [4.495, 9.043, 19.907], [4.502, 7.678, 23.486], [6.156, 7.944, 19.283], [9.756, 2.752, 21.666], [8.082, 4.092, 19.907], [4.377, 3.969, 19.873], [3.991, 2.656, 18.202], [4.504, 3.869, 21.956], [3.799, 5.038, 15.581], [4.915, 6.352, 19.211], [1.074, 8.332, 17.587], [2.754, 6.529, 23.059], [6.254, 5.284, 21.472], [4.504, 2.429, 23.482], [4.506, 10.487, 23.431], [6.301, 4.783, 19.287], [8.003, 2.43, 23.479], [9.752, 10.529, 21.471], [7.944, 2.432, 12.839], [6.277, 2.301, 15.997], [9.755, 5.278, 21.47], [1.004, 2.427, 23.485], [2.403, 7.19, 18.467], [2.869, 5.536, 19.281], [3.139, 9.856, 14.851], [9.754, 6.532, 23.053], [6.835, 0.495, 16.739], [1.005, 9.115, 21.953], [2.757, 5.278, 21.475], [3.496, 1.515, 13.912], [2.884, 6.124, 11.583], [7.502, 6.424, 19.022], [5.272, 5.978, 12.804], [0.89, 7.833, 15.645], [0.9, 3.364, 14.168], [4.203, 8.854, 16.247], [6.485, 4.043, 12.838], [6.54, 1.125, 19.702], [0.735, 2.513, 12.517], [6.129, 7.672, 13.767], [5.815, 8.738, 17.535], [9.074, 4.849, 17.416], [7.675, 0.662, 11.763], [9.165, 6.725, 15.705], [10.212, 4.48, 15.223], [2.664, 9.74, 17.466], [1.462, 1.634, 15.083], [4.146, 1.978, 16.379], [6.014, 3.245, 17.986]]}, "run_times": ["melt and quench of 2 cells with the learned potential PET-MAD, 64 runs (164 atoms): 2,047 to 6,307 s each on 4 vCPUs (AMD EPYC, Intel Xeon).", "r²SCAN relaxation, 128 runs (164 atoms): 174 to 1,179 s each on 16 vCPUs (AMD EPYC, Intel Xeon).", "HSE06 single point, 4 runs (164 atoms): 700 to 747 s each on 16 vCPUs (AMD EPYC)."]}